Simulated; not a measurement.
{"material": "amorphous SiO₂/largely crystalline HfO₂ with an oxide layer of 50% Tb and 50% Ti", "family": "dipole layers between amorphous silica and largely crystalline hafnia", "design": {"dopant": "Tb", "codopant": "Ti", "share": 50}, "added_cations_1e14_per_cm2": {"Tb": 3.63, "Ti": 3.63}, "method": "Learned potentials made this structure. NEP89 quenched the two films, and PET-MAD relaxed them, and then, with every mass set to 25 u, melted the middle of the stack at 5000 K, held it at 3200 K for 4.5 ps, cooled it to 1400 K in 9 ps and then to 100 K, and relaxed it. r²SCAN in our DFT code at 500 eV (PAW, Γ point, dipole correction) then relaxed it for up to 12 steps, towards 0.12 eV/Å. Atoms tagged 0 stayed where the potentials put them, and those tagged 2 moved as one body. The undoped stacks' and crystalline oxides' values were calculated beforehand in our DFT code, with the same PAW files. A threshold shift is the vacuum step of a blank, which is the same stack with a layer of HfO₂, less this stack's. The learned potential is poor for open 4f shells, so it melted Y in place of Tb, and only the DFT relaxation tells the two apart. There Tb is trivalent, with its 4f electrons held in the core, so their levels are left out of the gap.", "check_against_measurements": {"summary": "This method missed its check against measured shifts twice. At first, against the stack with no layer, only three of La, Al, Y, Mg and Sc had the right sign, where four were asked. The blank was brought in after that, and Ti, Ta, Sr and three lanthanides were tried, the last with Y standing in for them in the melt. Differences between layers were then 0.32 V off (root mean square), where 0.25 was allowed and predicting no change gives 0.44. Against the blank, ten of the 11 shifts were too negative, and two of the three measured as positive weren't reproduced. The most negative shift was about twice the largest reported for it, and for the four new elements with negative measured shifts, differences were no better than predicting none. So the check supports a large change's direction, and not its size. Most measured doses are unknown, and two values are inferred from abstracts. The other elements, and the gap, thickness and energy, are unchecked.", "properties": {"threshold shift": {"bar": "missed, with differences between layers 0.32 V off, where 0.25 was allowed and predicting no change gives 0.44, and two of three measured positive shifts not reproduced", "least_change_taken_as_resolved": "0.75 V"}}}, "limits": "There is no silicon channel, gate metal or fixed charge, and the layer was put at the interface by hand. The potentials have no explicit long-range electrostatics. PET-MAD's energies favour large dipoles more than r²SCAN's do, so it probably exaggerates differences between layers. The slab's free faces can set its gap. The melt's height is fixed by an assumed volume for each oxide, which the added thickness mostly repeats.", "caution": "Some of these results are doubtful; see the notes after them.", "zero_of_the_shifts": "The blank only adds HfO₂ to HfO₂, which should shift nothing, yet its vacuum step lies 0.26 ± 0.05 V from that of the stack with no layer, for an unknown cause. So the zero of these shifts is unsure by about that much, and those from the blank were mostly more negative than the measured ones. This layer's mean shift is negative from the blank and positive from the stack with no layer, so the calculation doesn't show which way it moves a threshold.", "cells": 128, "threshold_shift_V": {"mean": -0.234, "standard_error": 0.068}, "added_thickness_angstrom": {"mean": 2.512, "standard_error": 0.022}, "slab_gap_r2SCAN_plus_HSE06_opening_eV": {"mean": 4.4, "standard_error": 0.051}, "energy_per_cation_from_crystalline_oxide_eV": {"mean": -0.095, "standard_error": 0.031}, "single_cells_shifts_V": [-0.53, -0.82, -0.58, -0.76, -0.57, 0.37, 0.09, -2.14, 1.03, -0.19, -1.53, -0.47, 0.39, -0.38, 0.67, 1.34, -1.04, 0.01, 0.37, 0.16, -1.04, -0.45, -0.25, -1.46, -1.57, 0.98, -0.64, -1.95, -0.15, -0.23, 0.05, -1.09, 1.06, -0.14, 0.46, 0.24, -0.73, 0.49, 0.43, 0.74, -0.18, 1.38, -0.4, -1.07, 0.21, 1.0, 1.05, 0.21, -0.62, -0.36, -0.74, 1.27, -0.9, -0.07, 0.69, 1.35, -0.33, -0.8, -0.97, -0.7, -1.39, 0.08, -0.97, -0.51, -0.18, -0.08, 0.19, 0.02, 0.15, -0.11, -0.25, 0.9, 0.51, 0.56, -1.5, -1.28, 0.21, -0.96, 0.24, 0.26, -0.5, -0.4, -1.08, -0.71, -1.73, 0.09, -1.43, 0.21, -0.84, -0.58, 0.03, 0.57, 0.3, 0.09, 0.73, -0.23, -0.98, -0.13, -0.08, -1.07, -0.16, 0.04, -0.9, -0.45, 0.26, -2.1, 0.24, -0.56, -0.63, -0.18, -0.21, -2.08, 0.12, 0.01, 0.44, -0.25, -0.18, 0.34, -1.98, 0.52, -0.45, 0.44, -0.54, -1.23, 0.23, -0.06, 0.9, 0.15], "report": "Means over 128 cells, each ± its standard error. Learned potentials melted, quenched and relaxed them, and r²SCAN relaxed their middles further.\nThreshold shift from the blank: −0.23 ± 0.07 V. Single cells scatter by 0.77 V, with quartiles of −0.71, −0.18 and +0.24 V.\nThat is a dipole of −0.09 ± 0.02 D for each added cation, counted positive where the hafnia's side is positive.\nFrom the stack with no layer, the shift would be +0.03 ± 0.07 V. The check against measurements didn't settle which zero is better. The two zeros give opposite signs here.\nFormal ionic charges on the same atoms, with no electronic screening, would give −0.67 ± 0.33 V from the blank.\nIn 4 of the cells, HSE06 at fixed atoms moves the shift by −0.05 ± 0.01 V. That isn't included.\nNo measured shift was compared for Tb.\nMeasured with Ti alone, in other stacks: about +0.25 V for 1 nm of its oxide (Maeng et al., Applied Physics Letters 96, 082905, 2010).\nTb: effective coordination number 5.3, with Tb–O bonds of 2.28 Å. Of its oxygens, 40% also bind Si and 55% Hf. Its depths have a standard deviation of 1.8 Å.\nTi: effective coordination number 4.3, with Ti–O bonds of 1.87 Å. Of its oxygens, 31% also bind Si and 55% Hf. Its depths have a standard deviation of 1.8 Å.\nAgainst the stack with no layer, Si–O–Si bridges change by −2.1 ± 0.2 a cell, and oxygens on just one Si by +4.2 ± 0.4. Against the blank, whose HfO₂ itself opens about two bridges, they change by −0.0 ± 0.2 and +0.1 ± 0.4.\nThickness added to the stack with no layer: +2.51 ± 0.02 Å. The melt was held 2.55 Å taller, by an assumed 35.1 Å³ for each added cation with its oxygen, so this thickness mostly repeats an input.\nGap of the whole slab: 4.40 ± 0.05 eV, against 5.09 in the blank. It is r²SCAN's mean of 3.12 eV, plus the 1.28 eV that HSE06 adds in 4 of the cells.\nIn r²SCAN the highest filled state lies 95% on O, with 31% in the two unmelted outer layers. In r²SCAN the lowest empty state lies 74% on Ti, 21% on O, with 2% in the two unmelted outer layers. A state's shares are as our DFT code divides it among the atoms, and another division would give other shares.\nEnergy to take in a cation from Tb₂O₃ (space group 206, relaxed in r²SCAN in VASP) and TiO₂ (space group 136, relaxed in r²SCAN in VASP): −0.10 ± 0.03 eV. It includes what the fast quench leaves in the glass.\nThe learned potential is poor for open 4f shells, so it melted Y in place of Tb, and only the DFT relaxation tells the two apart. There Tb is trivalent, with its 4f electrons held in the core, so their levels are left out of the gap.\nr²SCAN's root mean square force on the melted atoms was 0.19 eV/Å before it relaxed them. The largest force left in a cell has a median of 0.11 eV/Å, and is at most 1.42.", "notes_on_the_results": {"known_limit": "Where our DFT code holds a lanthanide's 4f shell in the core, it uses pslibrary's PAW files with an added f projector. That projector was set by agreement with VASP, so a repeat in VASP isn't wholly independent. "}, "run_times": ["melt and quench of 2 cells with the learned potential PET-MAD, 64 runs (166 atoms): 2,041 to 7,983 s each on 4 vCPUs (AMD EPYC, Intel Xeon).", "r²SCAN relaxation in our DFT code, 128 runs (166 atoms): 125 to 1,268 s each on 16 vCPUs (AMD EPYC, Intel Xeon).", "HSE06 single point in our DFT code, 4 runs (166 atoms): 578 to 921 s each on 16 vCPUs (AMD EPYC, Intel Xeon)."]}